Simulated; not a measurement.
{"formula": "Rb2Li2PaS4", "space_group": "C2/m", "property": "magnetic ground state among collinear orders", "method": {"name": "r²SCAN+rVV10", "program": "dft", "known_error": "On compounds of Ce, Yb and the actinides in our tests, it told rightly whether a magnet has a net moment or is an antiferromagnet in 29 of 41, and gave moments to 30 of 43 that have no magnetic order. Its competing phases and elements may have used any of our builds. Put on one zero, their energies agreed within 0.13 meV per atom in nine of ten, but about one magnetic run in fifty ended in another state."}, "notes": ["The moments are spins alone, and a site's is that within a sphere whose radius is about 0.4 of its atom's shortest bond.", "The values with spin–orbit coupling rest on a further run, with no atom moved and the spins started along c. All the others leave it out.", "Few compounds of Pa have been made, so a missing competing phase is likelier than usual.", "A partly filled 5f shell has several states in r²SCAN, and a calculation can end in one that is up to 0.1 eV per atom above the lowest, with another gap and another ranking of the magnetic orders.", "The moments on protactinium are the spins alone, without the orbital moment, which opposes the spin and is usually as large or larger. The real moments on protactinium, and their order, may be quite different, or they may vanish.", "The fillings of the 5f orbitals in these states weren't compared, so some of the difference between them may not be a coupling of the spins.", "r²SCAN puts the filled 5f levels of protactinium too high and the empty ones too low, so the real gap may be much wider than r²SCAN's.", "With spin–orbit coupling a gap in r²SCAN+rVV10 is usually too narrow, so it needn't be nearer the real one than the gap without."], "caution": "Some of these results are doubtful; see the notes after them.", "values": {"magnetic_order": "antiferromagnetic", "kind_of_order_is_decided_in_this_method": true, "net_moment_μB_per_formula_unit": 0.0, "site_moments_μB": {"Pa": [0.93, -0.93]}, "with_spin_orbit": {"sizes_of_spin_moments_μB": {"Pa": 0.85}}, "without_it_on_the_same_k_points": {"sizes_of_spin_moments_μB": {"Pa": 0.93}}, "list_of_orders": [{"order": "the ground state's order (spins opposed in all of the Pa–Pa pairs at 4.07 Å, all at 7.68 Å and half at 7.73 Å)", "energy_meV_per_magnetic_atom": -127}, {"order": "spins opposed in all of the Pa–Pa pairs at 4.07 Å, none at 7.68 Å and half at 7.73 Å", "energy_meV_per_magnetic_atom": -127}, {"order": "spins opposed in none of the Pa–Pa pairs at 4.07 Å, all at 7.68 Å and none at 7.73 Å", "energy_meV_per_magnetic_atom": -0.4}, {"order": "spins opposed in none of the Pa–Pa pairs at 4.07 Å, all at 7.68 Å and all at 7.73 Å", "energy_meV_per_magnetic_atom": -0.1}, {"order": "parallel spins", "energy_meV_per_magnetic_atom": 0}]}, "structure": {"cell": {"a": 14.936, "b": 4.134, "c": 7.629, "beta": 109.72}, "sites": [["Rb", "4i", 0.139, 0, 0.5636], ["Li", "4i", 0.3176, 0, 0.0123], ["Pa", "2a", 0, 0, 0], ["S", "4i", 0.1937, 0, 0.1592], ["S", "4i", 0.4819, 0, 0.2278]], "relaxed_in": "r²SCAN+rVV10", "starting_structure": "a calculated one from the Alexandria database"}, "ground_state": {"method": "r²SCAN+rVV10", "program": "dft", "energy_above_hull_meV_per_atom": 0}, "notes_on_the_results": {"notes": ["By their coarse meshes of k-points, the list's energies can be several meV off.", "Spins are opposed in all of the Pa–Pa pairs at 4.13 Å. The spins form alternating (1 1 −1) layers, 3.6 Å apart.", "This is the lowest state found from seven collinear starts. The list's distances and energies, per Pa, are from rougher runs with fewer k-points, on the structure relaxed from parallel spins. With the two compared states relaxed and with the full k-points, this state lies 140 meV per Pa below parallel spins. The list leaves out further states, from +0.6 up. In the list, the states at −0.4, −0.1 and 0 are metals."]}}